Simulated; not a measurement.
{"material": "amorphous Y₀.₈La₀.₂O₁.₅ on GaN", "family": "amorphous insulators on GaN and silicon carbide", "design": {"channel": "GaN", "host": "Y", "guest": "La", "share": 0.2, "nitrogen": 0}, "what": "one periodic stack of amorphous Y₀.₈La₀.₂O₁.₅ and GaN(0001), with two interfaces", "formula": "Ga120La8Y32H18N120O69", "method": "Quenched from the melt with the learned potential PET-MAD, and partly relaxed in r²SCAN with the channel's inner planes held. The barriers use this stack's line-up, HSE06 edges for the channel, and dielectric-dependent PBE0 edges for the vibrating glass. The channel is two mirrored halves, whose backs are capped with hydrogen and face each other across a gap.", "check_against_measurements": {"summary": "Barriers for holes were compared with 18 photoemission values from three groups, mostly of simple oxides on GaN. A change of insulator within one group's values was 0.63 eV off, against 1.03 eV for predicting no change, but among the metal oxides alone it was hardly better than predicting no change. Barriers for electrons failed the same check (1.6 eV off, no better than no change), and oxynitrides, the interface's own dipole and the other properties are unchecked.", "properties": {"barrier for holes": {"bar": "missed, with an error in a change of 0.63 eV, where 0.5 was allowed and predicting no change gives 1.03", "least_change_taken_as_resolved": "0.65 eV"}}, "failed": {"barrier for electrons": "an error in a change of 1.63 eV, against a bar of 0.50 and 1.60 for predicting no change"}}, "known_limit": "Against 12 measured cases on GaN and SiC, ten of this method's conduction edges were within about 0.8 eV, as often high as low. MgO's was about 3 eV too low, and that of an oxide of Al and Ti 1.5 eV too high. So a change in the barrier for electrons between insulators was no better than predicting none.", "caveats": ["By our own rule, a cell is partly crystallised if its cations' strongest Bragg peak is over half a perfect crystal's. Glassy ones have 0.15 to 0.4 of it, and some lie between.", "The hybrid's gaps of these glasses can miss those of real films by about 2 eV either way. Silica's is 9.9 eV against a measured 8.9 (Afanas'ev and Stesmans, 2000), and MgO's barriers on GaN are 2.3 eV for holes and 0.1 for electrons, against a measured 1.2 and 2.8 (Supardan and colleagues, 2019)."], "quench_ps": 13.8, "partly_crystallised": false, "strongest_bragg_peak_of_the_cations": 0.395, "barriers_ev": {"electrons": 0.404, "holes": 1.867}, "r2scan_gap_at_one_k_point_ev": 2.285, "largest_force_left_ev_angstrom": 0.074, "structure_from_learned_potential": {"lattice_angstrom": [[9.567, 5.524, 0.0], [-9.567, 5.524, 0.0], [0.0, 0.0, 46.045]], "sites_fractional": [["Ga", 0.0022, 0.4947, 0.6107], ["Ga", 0.1686, 0.8284, 0.6104], ["Ga", 0.0075, 0.9976, 0.6089], ["Ga", 0.1716, 0.3286, 0.6103], ["Ga", 0.3313, 0.6608, 0.6089], ["Ga", 0.3347, 0.1626, 0.6082], ["Ga", 0.4988, 0.4989, 0.6069], ["Ga", 0.6723, 0.8305, 0.6097], ["Ga", 0.5006, 0.9992, 0.6111], ["Ga", 0.666, 0.34, 0.6118], ["Ga", 0.8439, 0.6661, 0.6068], ["Ga", 0.8366, 0.1683, 0.6109], ["N", 0.1661, 0.6624, 0.5954], ["N", 0.3353, 0.9947, 0.5956], ["N", 0.1693, 0.1643, 0.5946], ["N", 0.3322, 0.4974, 0.5942], ["N", 0.5039, 0.8319, 0.5971], ["N", 0.5006, 0.3319, 0.5949], ["N", 0.6723, 0.6661, 0.5953], ["N", 0.8367, 0.9996, 0.5968], ["N", 0.6679, 0.1691, 0.5978], ["N", 0.8359, 0.4942, 0.5953], ["N", 0.0069, 0.8336, 0.5942], ["N", 0.0037, 0.3295, 0.5962], ["Ga", 0.166, 0.6661, 0.5533], ["Ga", 0.3334, 0.9987, 0.5533], ["Ga", 0.167, 0.1669, 0.5528], ["Ga", 0.3324, 0.4994, 0.5525], ["Ga", 0.5005, 0.8334, 0.5537], ["Ga", 0.5006, 0.3328, 0.5528], ["Ga", 0.6675, 0.667, 0.5528], ["Ga", 0.834, 0.0004, 0.5537], ["Ga", 0.6668, 0.1674, 0.5543], ["Ga", 0.8335, 0.498, 0.5531], ["Ga", 0.0016, 0.8339, 0.5525], ["Ga", 0.0007, 0.333, 0.5537], ["N", 0.0, 0.5, 0.5391], ["N", 0.1667, 0.8333, 0.5391], ["N", 0.0, 0.0, 0.5391], ["N", 0.1667, 0.3333, 0.5391], ["N", 0.3333, 0.6667, 0.5391], ["N", 0.3333, 0.1667, 0.5391], ["N", 0.5, 0.5, 0.5391], ["N", 0.6667, 0.8333, 0.5391], ["N", 0.5, 0.0, 0.5391], ["N", 0.6667, 0.3333, 0.5391], ["N", 0.8333, 0.6667, 0.5391], ["N", 0.8333, 0.1667, 0.5391], ["Ga", 0.0, 0.5, 0.4965], ["Ga", 0.1667, 0.8333, 0.4965], ["Ga", 0.0, 0.0, 0.4965], ["Ga", 0.1667, 0.3333, 0.4965], ["Ga", 0.3333, 0.6667, 0.4965], ["Ga", 0.3333, 0.1667, 0.4965], ["Ga", 0.5, 0.5, 0.4965], ["Ga", 0.6667, 0.8333, 0.4965], ["Ga", 0.5, 0.0, 0.4965], ["Ga", 0.6667, 0.3333, 0.4965], ["Ga", 0.8333, 0.6667, 0.4965], ["Ga", 0.8333, 0.1667, 0.4965], ["N", 0.1667, 0.6667, 0.4826], ["N", 0.3333, 1.0, 0.4826], ["N", 0.1667, 0.1667, 0.4826], ["N", 0.3333, 0.5, 0.4826], ["N", 0.5, 0.8333, 0.4826], ["N", 0.5, 0.3333, 0.4826], ["N", 0.6667, 0.6667, 0.4826], ["N", 0.8333, 1.0, 0.4826], ["N", 0.6667, 0.1667, 0.4826], ["N", 0.8333, 0.5, 0.4826], ["N", 0.0, 0.8333, 0.4826], ["N", 1.0, 0.3333, 0.4826], ["Ga", 0.1667, 0.6667, 0.4401], ["Ga", 0.3333, 1.0, 0.4401], ["Ga", 0.1667, 0.1667, 0.4401], ["Ga", 0.3333, 0.5, 0.4401], ["Ga", 0.5, 0.8333, 0.4401], ["Ga", 0.5, 0.3333, 0.4401], ["Ga", 0.6667, 0.6667, 0.4401], ["Ga", 0.8333, 1.0, 0.4401], ["Ga", 0.6667, 0.1667, 0.4401], ["Ga", 0.8333, 0.5, 0.4401], ["Ga", 0.0, 0.8333, 0.4401], ["Ga", 1.0, 0.3333, 0.4401], ["N", 0.0, 0.5, 0.4262], ["N", 0.1667, 0.8333, 0.4262], ["N", 0.0, 0.0, 0.4262], ["N", 0.1667, 0.3333, 0.4262], ["N", 0.3333, 0.6667, 0.4262], ["N", 0.3333, 0.1667, 0.4262], ["N", 0.5, 0.5, 0.4262], ["N", 0.6667, 0.8333, 0.4262], ["N", 0.5, 0.0, 0.4262], ["N", 0.6667, 0.3333, 0.4262], ["N", 0.8333, 0.6667, 0.4262], ["N", 0.8333, 0.1667, 0.4262], ["Ga", 0.0, 0.5, 0.3837], ["Ga", 0.1667, 0.8333, 0.3837], ["Ga", 0.0, 0.0, 0.3837], ["Ga", 0.1667, 0.3333, 0.3837], ["Ga", 0.3333, 0.6667, 0.3837], ["Ga", 0.3333, 0.1667, 0.3837], ["Ga", 0.5, 0.5, 0.3837], ["Ga", 0.6667, 0.8333, 0.3837], ["Ga", 0.5, 0.0, 0.3837], ["Ga", 0.6667, 0.3333, 0.3837], ["Ga", 0.8333, 0.6667, 0.3837], ["Ga", 0.8333, 0.1667, 0.3837], ["N", 0.1667, 0.6667, 0.3698], ["N", 0.3333, 1.0, 0.3698], ["N", 0.1667, 0.1667, 0.3698], ["N", 0.3333, 0.5, 0.3698], ["N", 0.5, 0.8333, 0.3698], ["N", 0.5, 0.3333, 0.3698], ["N", 0.6667, 0.6667, 0.3698], ["N", 0.8333, 1.0, 0.3698], ["N", 0.6667, 0.1667, 0.3698], ["N", 0.8333, 0.5, 0.3698], ["N", 0.0, 0.8333, 0.3698], ["N", 1.0, 0.3333, 0.3698], ["H", 0.3333, 1.0, 0.3477], ["H", 0.1667, 0.1667, 0.3477], ["H", 0.3333, 0.5, 0.3477], ["H", 0.5, 0.8333, 0.3477], ["H", 0.6667, 0.6667, 0.3477], ["H", 0.6667, 0.1667, 0.3477], ["H", 0.8333, 0.5, 0.3477], ["H", 0.0, 0.8333, 0.3477], ["H", 1.0, 0.3333, 0.3477], ["Ga", 0.0045, 0.5017, 0.0026], ["Ga", 0.1642, 0.8374, 0.9996], ["Ga", 0.997, 0.9973, 0.9987], ["Ga", 0.1601, 0.3266, 0.9996], ["Ga", 0.3316, 0.6663, 0.0001], ["Ga", 0.335, 0.1709, 0.9996], ["Ga", 0.4961, 0.5022, 0.0017], ["Ga", 0.6711, 0.8323, 0.9987], ["Ga", 0.4975, 0.9959, 0.0008], ["Ga", 0.6636, 0.3319, 0.9993], ["Ga", 0.8312, 0.6627, 0.0007], ["Ga", 0.8267, 0.1662, 0.9994], ["N", 0.1696, 0.6734, 0.0145], ["N", 0.3333, 0.0029, 0.0138], ["N", 0.1644, 0.1628, 0.0136], ["N", 0.3253, 0.4965, 0.0141], ["N", 0.5021, 0.8303, 0.0135], ["N", 0.5018, 0.3362, 0.0137], ["N", 0.6662, 0.6654, 0.0146], ["N", 0.833, 0.0019, 0.0132], ["N", 0.6616, 0.1668, 0.0137], ["N", 0.8308, 0.4944, 0.0138], ["N", 0.9963, 0.8321, 0.0139], ["N", 0.9953, 0.3293, 0.0144], ["Ga", 0.1678, 0.6685, 0.0566], ["Ga", 0.3333, 0.0005, 0.0561], ["Ga", 0.1662, 0.1659, 0.056], ["Ga", 0.3317, 0.4994, 0.0564], ["Ga", 0.5008, 0.8328, 0.056], ["Ga", 0.5005, 0.3334, 0.0563], ["Ga", 0.6669, 0.6671, 0.0565], ["Ga", 0.8335, 0.0002, 0.0558], ["Ga", 0.6663, 0.167, 0.0563], ["Ga", 0.8325, 0.4989, 0.0564], ["Ga", 0.9999, 0.8337, 0.0562], ["Ga", 0.9994, 0.3321, 0.0565], ["N", 0.0, 0.5, 0.0703], ["N", 0.1667, 0.8333, 0.0703], ["N", 0.0, 0.0, 0.0703], ["N", 0.1667, 0.3333, 0.0703], ["N", 0.3333, 0.6667, 0.0703], ["N", 0.3333, 0.1667, 0.0703], ["N", 0.5, 0.5, 0.0703], ["N", 0.6667, 0.8333, 0.0703], ["N", 0.5, 0.0, 0.0703], ["N", 0.6667, 0.3333, 0.0703], ["N", 0.8333, 0.6667, 0.0703], ["N", 0.8333, 0.1667, 0.0703], ["Ga", 0.0, 0.5, 0.1128], ["Ga", 0.1667, 0.8333, 0.1128], ["Ga", 0.0, 0.0, 0.1128], ["Ga", 0.1667, 0.3333, 0.1128], ["Ga", 0.3333, 0.6667, 0.1128], ["Ga", 0.3333, 0.1667, 0.1128], ["Ga", 0.5, 0.5, 0.1128], ["Ga", 0.6667, 0.8333, 0.1128], ["Ga", 0.5, 0.0, 0.1128], ["Ga", 0.6667, 0.3333, 0.1128], ["Ga", 0.8333, 0.6667, 0.1128], ["Ga", 0.8333, 0.1667, 0.1128], ["N", 0.1667, 0.6667, 0.1267], ["N", 0.3333, 1.0, 0.1267], ["N", 0.1667, 0.1667, 0.1267], ["N", 0.3333, 0.5, 0.1267], ["N", 0.5, 0.8333, 0.1267], ["N", 0.5, 0.3333, 0.1267], ["N", 0.6667, 0.6667, 0.1267], ["N", 0.8333, 1.0, 0.1267], ["N", 0.6667, 0.1667, 0.1267], ["N", 0.8333, 0.5, 0.1267], ["N", 0.0, 0.8333, 0.1267], ["N", 1.0, 0.3333, 0.1267], ["Ga", 0.1667, 0.6667, 0.1692], ["Ga", 0.3333, 1.0, 0.1692], ["Ga", 0.1667, 0.1667, 0.1692], ["Ga", 0.3333, 0.5, 0.1692], ["Ga", 0.5, 0.8333, 0.1692], ["Ga", 0.5, 0.3333, 0.1692], ["Ga", 0.6667, 0.6667, 0.1692], ["Ga", 0.8333, 1.0, 0.1692], ["Ga", 0.6667, 0.1667, 0.1692], ["Ga", 0.8333, 0.5, 0.1692], ["Ga", 0.0, 0.8333, 0.1692], ["Ga", 1.0, 0.3333, 0.1692], ["N", 0.0, 0.5, 0.1831], ["N", 0.1667, 0.8333, 0.1831], ["N", 0.0, 0.0, 0.1831], ["N", 0.1667, 0.3333, 0.1831], ["N", 0.3333, 0.6667, 0.1831], ["N", 0.3333, 0.1667, 0.1831], ["N", 0.5, 0.5, 0.1831], ["N", 0.6667, 0.8333, 0.1831], ["N", 0.5, 0.0, 0.1831], ["N", 0.6667, 0.3333, 0.1831], ["N", 0.8333, 0.6667, 0.1831], ["N", 0.8333, 0.1667, 0.1831], ["Ga", 0.0, 0.5, 0.2256], ["Ga", 0.1667, 0.8333, 0.2256], ["Ga", 0.0, 0.0, 0.2256], ["Ga", 0.1667, 0.3333, 0.2256], ["Ga", 0.3333, 0.6667, 0.2256], ["Ga", 0.3333, 0.1667, 0.2256], ["Ga", 0.5, 0.5, 0.2256], ["Ga", 0.6667, 0.8333, 0.2256], ["Ga", 0.5, 0.0, 0.2256], ["Ga", 0.6667, 0.3333, 0.2256], ["Ga", 0.8333, 0.6667, 0.2256], ["Ga", 0.8333, 0.1667, 0.2256], ["N", 0.1667, 0.6667, 0.2395], ["N", 0.3333, 1.0, 0.2395], ["N", 0.1667, 0.1667, 0.2395], ["N", 0.3333, 0.5, 0.2395], ["N", 0.5, 0.8333, 0.2395], ["N", 0.5, 0.3333, 0.2395], ["N", 0.6667, 0.6667, 0.2395], ["N", 0.8333, 1.0, 0.2395], ["N", 0.6667, 0.1667, 0.2395], ["N", 0.8333, 0.5, 0.2395], ["N", 0.0, 0.8333, 0.2395], ["N", 1.0, 0.3333, 0.2395], ["H", 0.3333, 1.0, 0.2617], ["H", 0.1667, 0.1667, 0.2617], ["H", 0.3333, 0.5, 0.2617], ["H", 0.5, 0.8333, 0.2617], ["H", 0.6667, 0.6667, 0.2617], ["H", 0.6667, 0.1667, 0.2617], ["H", 0.8333, 0.5, 0.2617], ["H", 0.0, 0.8333, 0.2617], ["H", 1.0, 0.3333, 0.2617], ["Y", 0.4947, 0.8159, 0.673], ["O", 0.3896, 0.0644, 0.912], ["O", 0.7768, 0.798, 0.855], ["O", 0.1645, 0.6615, 0.9056], ["O", 0.0007, 0.78, 0.8295], ["O", 0.8781, 0.5053, 0.8529], ["O", 0.652, 0.1469, 0.8794], ["Y", 0.3916, 0.5223, 0.7378], ["Y", 0.1863, 0.9898, 0.676], ["Y", 0.9347, 0.3743, 0.7485], ["Y", 0.9925, 0.9977, 0.8672], ["O", 0.1735, 0.8726, 0.9601], ["Y", 0.3797, 0.3304, 0.6743], ["O", 0.0494, 0.888, 0.8996], ["O", 0.3889, 0.6601, 0.773], ["O", 0.8828, 0.1451, 0.7533], ["O", 0.3666, 0.671, 0.7095], ["Y", 0.1765, 0.9681, 0.8108], ["O", 0.9544, 0.3748, 0.8001], ["Y", 0.6212, 0.1307, 0.9304], ["Y", 0.2101, 0.5034, 0.8016], ["O", 0.5, 0.3493, 0.8661], ["O", 0.4978, 0.5079, 0.6465], ["O", 0.3514, 0.1523, 0.7072], ["La", 0.4828, 0.3451, 0.8098], ["O", 0.4275, 0.0989, 0.8112], ["O", 0.3316, 0.6695, 0.9591], ["La", 0.143, 0.1866, 0.7421], ["O", 0.6844, 0.8219, 0.6523], ["O", 0.1267, 0.3041, 0.9602], ["O", 0.0339, 0.5208, 0.9636], ["O", 0.9131, 0.1437, 0.8504], ["O", 0.5413, 0.5121, 0.7061], ["O", 0.3504, 0.2089, 0.9601], ["O", 0.0119, 0.0052, 0.7093], ["O", 0.6792, 0.9713, 0.7017], ["O", 0.1249, 0.174, 0.9023], ["Y", 0.3144, 0.8386, 0.9344], ["Y", 0.679, 0.9434, 0.748], ["La", 0.2628, 0.3355, 0.8669], ["O", 0.3013, 0.3769, 0.8169], ["O", 0.4928, 0.9803, 0.9611], ["Y", 0.0051, 0.6448, 0.6771], ["O", 0.8273, 0.9651, 0.9034], ["La", 0.667, 0.9374, 0.8673], ["O", 0.8399, 0.6526, 0.7055], ["O", 0.655, 0.3579, 0.6524], ["O", 0.0621, 0.5197, 0.7138], ["O", 0.7938, 0.16, 0.9596], ["Y", 0.7728, 0.7908, 0.8069], ["Y", 0.8695, 0.0141, 0.6738], ["O", 0.5076, 0.9966, 0.6521], ["Y", 0.1905, 0.0499, 0.9329], ["Y", 0.8458, 0.7868, 0.929], ["O", 0.4582, 0.9362, 0.7524], ["Y", 0.4246, 0.1196, 0.7469], ["O", 0.7035, 0.5592, 0.8127], ["O", 0.1652, 0.8173, 0.6504], ["O", 0.3274, 0.6527, 0.6488], ["O", 0.6952, 0.8194, 0.9594], ["Y", 0.2461, 0.7227, 0.7399], ["O", 0.1482, 0.4777, 0.8517], ["O", 0.9941, 0.9933, 0.9578], ["La", 0.6833, 0.4828, 0.739], ["O", 0.1758, 0.7022, 0.791], ["Y", 0.9475, 0.1436, 0.9334], ["O", 0.8385, 0.6423, 0.9614], ["Y", 0.1644, 0.4806, 0.9341], ["O", 0.2446, 0.3577, 0.7077], ["O", 0.6901, 0.2783, 0.7317], ["O", 0.3356, 0.5169, 0.9027], ["Y", 0.8715, 0.4932, 0.9367], ["O", 0.8657, 0.6628, 0.646], ["La", 0.4323, 0.8645, 0.8043], ["O", 0.149, 0.8163, 0.7123], ["O", 0.8996, 0.5626, 0.7609], ["O", 0.0177, 0.9898, 0.6488], ["O", 0.2935, 0.8605, 0.8537], ["O", 0.4803, 0.5105, 0.9622], ["Y", 0.6882, 0.6282, 0.6691], ["O", 0.4794, 0.7437, 0.8391], ["Y", 0.1811, 0.481, 0.6763], ["Y", 0.9154, 0.3374, 0.865], ["O", 0.6269, 0.5998, 0.9097], ["O", 0.9478, 0.3446, 0.9115], ["O", 0.6953, 0.9582, 0.8009], ["O", 0.2047, 0.0177, 0.7636], ["O", 0.3341, 0.1516, 0.6477], ["Y", 0.3218, 0.6756, 0.8722], ["O", 0.8665, 0.6177, 0.9015], ["O", 0.834, 0.1654, 0.6518], ["O", 0.1562, 0.3936, 0.7604], ["O", 0.7457, 0.7831, 0.7576], ["O", 0.2184, 0.0982, 0.8502], ["Y", 0.939, 0.5763, 0.8073], ["O", 0.657, 0.3308, 0.9532], ["O", 0.0125, 0.4857, 0.6508], ["O", 0.1932, 0.3254, 0.6499], ["La", 0.6673, 0.1946, 0.6776], ["Y", 0.517, 0.6896, 0.9334], ["Y", 0.0561, 0.726, 0.8739], ["O", 0.9829, 0.9948, 0.8026], ["Y", 0.5018, 0.3824, 0.9332], ["O", 0.4854, 0.8351, 0.9037], ["Y", 0.9045, 0.1426, 0.802], ["Y", 0.7075, 0.5664, 0.8667], ["O", 0.4465, 0.3421, 0.76], ["Y", 0.4221, 0.0964, 0.8651], ["La", 0.973, 0.8201, 0.7403]]}, "structure_after_r2scan": {"lattice_angstrom": [[9.567, 5.524, 0.0], [-9.567, 5.524, 0.0], [0.0, 0.0, 46.045]], "sites_fractional": [["Ga", 0.0024, 0.4952, 0.6103], ["Ga", 0.1682, 0.8283, 0.6103], ["Ga", 0.0068, 0.9974, 0.6088], ["Ga", 0.1713, 0.3288, 0.6101], ["Ga", 0.3316, 0.6606, 0.6086], ["Ga", 0.3346, 0.1622, 0.6084], ["Ga", 0.4986, 0.497, 0.6067], ["Ga", 0.6707, 0.8297, 0.6094], ["Ga", 0.5004, 0.9987, 0.6109], ["Ga", 0.6669, 0.3385, 0.6113], ["Ga", 0.8427, 0.6656, 0.6069], ["Ga", 0.8363, 0.168, 0.6109], ["N", 0.1666, 0.6629, 0.5953], ["N", 0.335, 0.9947, 0.5957], ["N", 0.1693, 0.1643, 0.5947], ["N", 0.3326, 0.497, 0.5942], ["N", 0.5034, 0.8317, 0.5968], ["N", 0.5008, 0.3305, 0.5948], ["N", 0.6715, 0.6654, 0.5952], ["N", 0.836, 0.9993, 0.5968], ["N", 0.6679, 0.168, 0.5975], ["N", 0.8363, 0.4948, 0.5952], ["N", 0.0063, 0.8331, 0.5942], ["N", 0.0033, 0.3294, 0.5962], ["Ga", 0.1661, 0.6663, 0.5532], ["Ga", 0.3333, 0.9988, 0.5533], ["Ga", 0.1671, 0.167, 0.5529], ["Ga", 0.3324, 0.4993, 0.5525], ["Ga", 0.5004, 0.8335, 0.5536], ["Ga", 0.5004, 0.3325, 0.5528], ["Ga", 0.6675, 0.6669, 0.5527], ["Ga", 0.8339, 0.0005, 0.5536], ["Ga", 0.6668, 0.1673, 0.5542], ["Ga", 0.8336, 0.4984, 0.5531], ["Ga", 0.0016, 0.8339, 0.5525], ["Ga", 0.0007, 0.333, 0.5537], ["N", 0.0, 0.5, 0.5391], ["N", 0.1667, 0.8333, 0.5391], ["N", 0.0, 0.0, 0.5391], ["N", 0.1667, 0.3333, 0.5391], ["N", 0.3333, 0.6667, 0.5391], ["N", 0.3333, 0.1667, 0.5391], ["N", 0.5, 0.5, 0.5391], ["N", 0.6667, 0.8333, 0.5391], ["N", 0.5, 0.0, 0.5391], ["N", 0.6667, 0.3333, 0.5391], ["N", 0.8333, 0.6667, 0.5391], ["N", 0.8333, 0.1667, 0.5391], ["Ga", 0.0, 0.5, 0.4965], ["Ga", 0.1667, 0.8333, 0.4965], ["Ga", 0.0, 0.0, 0.4965], ["Ga", 0.1667, 0.3333, 0.4965], ["Ga", 0.3333, 0.6667, 0.4965], ["Ga", 0.3333, 0.1667, 0.4965], ["Ga", 0.5, 0.5, 0.4965], ["Ga", 0.6667, 0.8333, 0.4965], ["Ga", 0.5, 0.0, 0.4965], ["Ga", 0.6667, 0.3333, 0.4965], ["Ga", 0.8333, 0.6667, 0.4965], ["Ga", 0.8333, 0.1667, 0.4965], ["N", 0.1667, 0.6667, 0.4826], ["N", 0.3333, 1.0, 0.4826], ["N", 0.1667, 0.1667, 0.4826], ["N", 0.3333, 0.5, 0.4826], ["N", 0.5, 0.8333, 0.4826], ["N", 0.5, 0.3333, 0.4826], ["N", 0.6667, 0.6667, 0.4826], ["N", 0.8333, 1.0, 0.4826], ["N", 0.6667, 0.1667, 0.4826], ["N", 0.8333, 0.5, 0.4826], ["N", 0.0, 0.8333, 0.4826], ["N", 1.0, 0.3333, 0.4826], ["Ga", 0.1667, 0.6667, 0.4401], ["Ga", 0.3333, 1.0, 0.4401], ["Ga", 0.1667, 0.1667, 0.4401], ["Ga", 0.3333, 0.5, 0.4401], ["Ga", 0.5, 0.8333, 0.4401], ["Ga", 0.5, 0.3333, 0.4401], ["Ga", 0.6667, 0.6667, 0.4401], ["Ga", 0.8333, 1.0, 0.4401], ["Ga", 0.6667, 0.1667, 0.4401], ["Ga", 0.8333, 0.5, 0.4401], ["Ga", 0.0, 0.8333, 0.4401], ["Ga", 1.0, 0.3333, 0.4401], ["N", 0.0, 0.5, 0.4262], ["N", 0.1667, 0.8333, 0.4262], ["N", 0.0, 0.0, 0.4262], ["N", 0.1667, 0.3333, 0.4262], ["N", 0.3333, 0.6667, 0.4262], ["N", 0.3333, 0.1667, 0.4262], ["N", 0.5, 0.5, 0.4262], ["N", 0.6667, 0.8333, 0.4262], ["N", 0.5, 0.0, 0.4262], ["N", 0.6667, 0.3333, 0.4262], ["N", 0.8333, 0.6667, 0.4262], ["N", 0.8333, 0.1667, 0.4262], ["Ga", 0.0, 0.5, 0.3837], ["Ga", 0.1667, 0.8333, 0.3837], ["Ga", 0.0, 0.0, 0.3837], ["Ga", 0.1667, 0.3333, 0.3837], ["Ga", 0.3333, 0.6667, 0.3837], ["Ga", 0.3333, 0.1667, 0.3837], ["Ga", 0.5, 0.5, 0.3837], ["Ga", 0.6667, 0.8333, 0.3837], ["Ga", 0.5, 0.0, 0.3837], ["Ga", 0.6667, 0.3333, 0.3837], ["Ga", 0.8333, 0.6667, 0.3837], ["Ga", 0.8333, 0.1667, 0.3837], ["N", 0.1667, 0.6667, 0.3698], ["N", 0.3333, 1.0, 0.3698], ["N", 0.1667, 0.1667, 0.3698], ["N", 0.3333, 0.5, 0.3698], ["N", 0.5, 0.8333, 0.3698], ["N", 0.5, 0.3333, 0.3698], ["N", 0.6667, 0.6667, 0.3698], ["N", 0.8333, 1.0, 0.3698], ["N", 0.6667, 0.1667, 0.3698], ["N", 0.8333, 0.5, 0.3698], ["N", 0.0, 0.8333, 0.3698], ["N", 1.0, 0.3333, 0.3698], ["H", 0.3333, 1.0, 0.3477], ["H", 0.1667, 0.1667, 0.3477], ["H", 0.3333, 0.5, 0.3477], ["H", 0.5, 0.8333, 0.3477], ["H", 0.6667, 0.6667, 0.3477], ["H", 0.6667, 0.1667, 0.3477], ["H", 0.8333, 0.5, 0.3477], ["H", 0.0, 0.8333, 0.3477], ["H", 1.0, 0.3333, 0.3477], ["Ga", 0.0044, 0.5048, 0.0026], ["Ga", 0.1635, 0.8412, 0.9997], ["Ga", 0.9964, 0.0001, 0.9988], ["Ga", 0.1594, 0.3295, 0.9995], ["Ga", 0.3309, 0.6693, 0.0001], ["Ga", 0.3346, 0.1739, 0.9993], ["Ga", 0.4954, 0.5054, 0.0016], ["Ga", 0.6708, 0.8354, 0.9987], ["Ga", 0.4965, 0.9982, 0.0009], ["Ga", 0.663, 0.3344, 0.9992], ["Ga", 0.8304, 0.6656, 0.0006], ["Ga", 0.8256, 0.1691, 0.9996], ["N", 0.1694, 0.6768, 0.0145], ["N", 0.333, 0.0059, 0.0138], ["N", 0.1642, 0.1657, 0.0134], ["N", 0.3246, 0.4993, 0.014], ["N", 0.5018, 0.8329, 0.0135], ["N", 0.5015, 0.3393, 0.0136], ["N", 0.6658, 0.6683, 0.0145], ["N", 0.8328, 0.0049, 0.0132], ["N", 0.6605, 0.1691, 0.0138], ["N", 0.8305, 0.4972, 0.0137], ["N", 0.9954, 0.8347, 0.0139], ["N", 0.9949, 0.3322, 0.0144], ["Ga", 0.1679, 0.669, 0.0566], ["Ga", 0.3332, 0.0009, 0.0561], ["Ga", 0.1662, 0.1663, 0.0559], ["Ga", 0.3314, 0.4997, 0.0563], ["Ga", 0.5007, 0.833, 0.056], ["Ga", 0.5005, 0.3338, 0.0563], ["Ga", 0.6669, 0.6674, 0.0565], ["Ga", 0.8334, 0.0006, 0.0558], ["Ga", 0.6661, 0.1673, 0.0563], ["Ga", 0.8323, 0.4992, 0.0564], ["Ga", 0.9997, 0.8339, 0.0562], ["Ga", 0.9994, 0.3325, 0.0564], ["N", 0.0, 0.5, 0.0703], ["N", 0.1667, 0.8333, 0.0703], ["N", 0.0, 0.0, 0.0703], ["N", 0.1667, 0.3333, 0.0703], ["N", 0.3333, 0.6667, 0.0703], ["N", 0.3333, 0.1667, 0.0703], ["N", 0.5, 0.5, 0.0703], ["N", 0.6667, 0.8333, 0.0703], ["N", 0.5, 0.0, 0.0703], ["N", 0.6667, 0.3333, 0.0703], ["N", 0.8333, 0.6667, 0.0703], ["N", 0.8333, 0.1667, 0.0703], ["Ga", 0.0, 0.5, 0.1128], ["Ga", 0.1667, 0.8333, 0.1128], ["Ga", 0.0, 0.0, 0.1128], ["Ga", 0.1667, 0.3333, 0.1128], ["Ga", 0.3333, 0.6667, 0.1128], ["Ga", 0.3333, 0.1667, 0.1128], ["Ga", 0.5, 0.5, 0.1128], ["Ga", 0.6667, 0.8333, 0.1128], ["Ga", 0.5, 0.0, 0.1128], ["Ga", 0.6667, 0.3333, 0.1128], ["Ga", 0.8333, 0.6667, 0.1128], ["Ga", 0.8333, 0.1667, 0.1128], ["N", 0.1667, 0.6667, 0.1267], ["N", 0.3333, 1.0, 0.1267], ["N", 0.1667, 0.1667, 0.1267], ["N", 0.3333, 0.5, 0.1267], ["N", 0.5, 0.8333, 0.1267], ["N", 0.5, 0.3333, 0.1267], ["N", 0.6667, 0.6667, 0.1267], ["N", 0.8333, 1.0, 0.1267], ["N", 0.6667, 0.1667, 0.1267], ["N", 0.8333, 0.5, 0.1267], ["N", 0.0, 0.8333, 0.1267], ["N", 1.0, 0.3333, 0.1267], ["Ga", 0.1667, 0.6667, 0.1692], ["Ga", 0.3333, 1.0, 0.1692], ["Ga", 0.1667, 0.1667, 0.1692], ["Ga", 0.3333, 0.5, 0.1692], ["Ga", 0.5, 0.8333, 0.1692], ["Ga", 0.5, 0.3333, 0.1692], ["Ga", 0.6667, 0.6667, 0.1692], ["Ga", 0.8333, 1.0, 0.1692], ["Ga", 0.6667, 0.1667, 0.1692], ["Ga", 0.8333, 0.5, 0.1692], ["Ga", 0.0, 0.8333, 0.1692], ["Ga", 1.0, 0.3333, 0.1692], ["N", 0.0, 0.5, 0.1831], ["N", 0.1667, 0.8333, 0.1831], ["N", 0.0, 0.0, 0.1831], ["N", 0.1667, 0.3333, 0.1831], ["N", 0.3333, 0.6667, 0.1831], ["N", 0.3333, 0.1667, 0.1831], ["N", 0.5, 0.5, 0.1831], ["N", 0.6667, 0.8333, 0.1831], ["N", 0.5, 0.0, 0.1831], ["N", 0.6667, 0.3333, 0.1831], ["N", 0.8333, 0.6667, 0.1831], ["N", 0.8333, 0.1667, 0.1831], ["Ga", 0.0, 0.5, 0.2256], ["Ga", 0.1667, 0.8333, 0.2256], ["Ga", 0.0, 0.0, 0.2256], ["Ga", 0.1667, 0.3333, 0.2256], ["Ga", 0.3333, 0.6667, 0.2256], ["Ga", 0.3333, 0.1667, 0.2256], ["Ga", 0.5, 0.5, 0.2256], ["Ga", 0.6667, 0.8333, 0.2256], ["Ga", 0.5, 0.0, 0.2256], ["Ga", 0.6667, 0.3333, 0.2256], ["Ga", 0.8333, 0.6667, 0.2256], ["Ga", 0.8333, 0.1667, 0.2256], ["N", 0.1667, 0.6667, 0.2395], ["N", 0.3333, 1.0, 0.2395], ["N", 0.1667, 0.1667, 0.2395], ["N", 0.3333, 0.5, 0.2395], ["N", 0.5, 0.8333, 0.2395], ["N", 0.5, 0.3333, 0.2395], ["N", 0.6667, 0.6667, 0.2395], ["N", 0.8333, 1.0, 0.2395], ["N", 0.6667, 0.1667, 0.2395], ["N", 0.8333, 0.5, 0.2395], ["N", 0.0, 0.8333, 0.2395], ["N", 1.0, 0.3333, 0.2395], ["H", 0.3333, 1.0, 0.2617], ["H", 0.1667, 0.1667, 0.2617], ["H", 0.3333, 0.5, 0.2617], ["H", 0.5, 0.8333, 0.2617], ["H", 0.6667, 0.6667, 0.2617], ["H", 0.6667, 0.1667, 0.2617], ["H", 0.8333, 0.5, 0.2617], ["H", 0.0, 0.8333, 0.2617], ["H", 1.0, 0.3333, 0.2617], ["Y", 0.4904, 0.8151, 0.6735], ["O", 0.3843, 0.0664, 0.9122], ["O", 0.7761, 0.8043, 0.8556], ["O", 0.1602, 0.6691, 0.9054], ["O", 0.9994, 0.7836, 0.8285], ["O", 0.8744, 0.5123, 0.8531], ["O", 0.6474, 0.1536, 0.8797], ["Y", 0.384, 0.52, 0.7382], ["Y", 0.1822, 0.9896, 0.6762], ["Y", 0.93, 0.3772, 0.7486], ["Y", 0.9896, 0.0082, 0.867], ["O", 0.1711, 0.8793, 0.9602], ["Y", 0.3728, 0.3286, 0.6748], ["O", 0.046, 0.896, 0.8991], ["O", 0.3885, 0.6629, 0.7729], ["O", 0.8811, 0.1474, 0.7538], ["O", 0.3587, 0.6674, 0.7094], ["Y", 0.1717, 0.9773, 0.8116], ["O", 0.949, 0.3783, 0.8], ["Y", 0.6186, 0.1343, 0.9306], ["Y", 0.2075, 0.5075, 0.8018], ["O", 0.4965, 0.3552, 0.8671], ["O", 0.4989, 0.4998, 0.6462], ["O", 0.3471, 0.1522, 0.7076], ["La", 0.4803, 0.3498, 0.8103], ["O", 0.4216, 0.1033, 0.8088], ["O", 0.3283, 0.6746, 0.959], ["La", 0.1305, 0.1855, 0.7419], ["O", 0.6787, 0.8202, 0.6519], ["O", 0.1267, 0.3109, 0.96], ["O", 0.0311, 0.5262, 0.9636], ["O", 0.9048, 0.1508, 0.851], ["O", 0.5347, 0.5133, 0.7063], ["O", 0.3497, 0.2142, 0.9598], ["O", 0.0078, 0.0034, 0.7088], ["O", 0.6752, 0.9668, 0.702], ["O", 0.1208, 0.1815, 0.9022], ["Y", 0.3109, 0.8445, 0.9346], ["Y", 0.676, 0.9457, 0.7484], ["La", 0.2625, 0.3449, 0.8676], ["O", 0.3008, 0.3844, 0.8175], ["O", 0.4898, 0.9849, 0.9612], ["Y", 0.0007, 0.6443, 0.6769], ["O", 0.8236, 0.9726, 0.9037], ["La", 0.664, 0.9444, 0.8679], ["O", 0.8343, 0.6512, 0.7053], ["O", 0.6598, 0.3529, 0.6518], ["O", 0.0551, 0.5189, 0.7134], ["O", 0.7917, 0.1661, 0.9598], ["Y", 0.7693, 0.7968, 0.8078], ["Y", 0.8645, 0.0102, 0.6736], ["O", 0.5057, 0.9943, 0.6518], ["Y", 0.1869, 0.056, 0.9329], ["Y", 0.8424, 0.7932, 0.929], ["O", 0.45, 0.9364, 0.7522], ["Y", 0.4113, 0.1168, 0.7484], ["O", 0.6993, 0.5647, 0.8134], ["O", 0.1617, 0.8175, 0.6504], ["O", 0.3298, 0.6518, 0.6484], ["O", 0.6924, 0.8263, 0.9592], ["Y", 0.2411, 0.7204, 0.7401], ["O", 0.1449, 0.4846, 0.8516], ["O", 0.9916, 0.9987, 0.9578], ["La", 0.6766, 0.4794, 0.7387], ["O", 0.1721, 0.7, 0.7902], ["Y", 0.9454, 0.1498, 0.9339], ["O", 0.8347, 0.648, 0.9613], ["Y", 0.1612, 0.487, 0.934], ["O", 0.237, 0.3558, 0.7078], ["O", 0.6918, 0.2807, 0.7315], ["O", 0.3331, 0.5269, 0.9026], ["Y", 0.8692, 0.4999, 0.9368], ["O", 0.8599, 0.6625, 0.6462], ["La", 0.4257, 0.8677, 0.804], ["O", 0.1462, 0.816, 0.7122], ["O", 0.8938, 0.5646, 0.7611], ["O", 0.0145, 0.9899, 0.6486], ["O", 0.2904, 0.8689, 0.8531], ["O", 0.4807, 0.5173, 0.9622], ["Y", 0.6834, 0.6292, 0.6693], ["O", 0.4755, 0.7502, 0.8394], ["Y", 0.1791, 0.4831, 0.6762], ["Y", 0.9117, 0.345, 0.8657], ["O", 0.6243, 0.6073, 0.9097], ["O", 0.9448, 0.3515, 0.9118], ["O", 0.6895, 0.963, 0.801], ["O", 0.1907, 0.0189, 0.764], ["O", 0.3307, 0.1516, 0.6479], ["Y", 0.3175, 0.6834, 0.8723], ["O", 0.8635, 0.6242, 0.9015], ["O", 0.8322, 0.1635, 0.6519], ["O", 0.1536, 0.3994, 0.7605], ["O", 0.7505, 0.7945, 0.7587], ["O", 0.2189, 0.1072, 0.8508], ["Y", 0.9353, 0.5796, 0.8073], ["O", 0.6551, 0.3357, 0.9531], ["O", 0.0144, 0.4901, 0.6503], ["O", 0.1924, 0.3284, 0.6498], ["La", 0.663, 0.1915, 0.678], ["Y", 0.5137, 0.6958, 0.9335], ["Y", 0.0513, 0.7329, 0.8737], ["O", 0.9792, 0.0052, 0.8075], ["Y", 0.5009, 0.3892, 0.9332], ["O", 0.4817, 0.8424, 0.9038], ["Y", 0.8971, 0.148, 0.8029], ["Y", 0.7042, 0.5734, 0.867], ["O", 0.4419, 0.3419, 0.7604], ["Y", 0.4179, 0.1012, 0.866], ["La", 0.9686, 0.817, 0.7402]]}, "definitions": "The barrier for holes is the channel's valence edge less the insulator's, and that for electrons is the insulator's conduction edge less the channel's. By our own rule, the glass's valence edge passes over one filled level for every 20 anions, which in oxides usually puts it 0.2 to 0.7 eV under the highest, and with nitrogen can put it further. Its conduction edge passes over up to as many empty levels that are spread over fewer than ten atoms.", "run_times": ["r²SCAN and HSE06 on the channel's crystal (4 atoms): 11 s on 16 vCPUs (Intel Xeon).", "melt, quench and vibrations of the glass with PET-MAD, 6 runs (100 atoms): 1,432 to 2,539 s each on 4 vCPUs (AMD EPYC).", "r²SCAN relaxation of the glass in the DFT code, 6 runs (100 atoms): 116 to 353 s each on 16 vCPUs (AMD EPYC, Intel Xeon).", "levels of the glass in the DFT code, once with HSE06 and twice with dielectric-dependent PBE0, 6 runs (100 atoms): 245 to 661 s each on 16 vCPUs (AMD EPYC, Intel Xeon).", "melt and quench of the insulator on the channel with PET-MAD, 10 runs (277 atoms): 1,016 to 1,407 s each on 16 vCPUs (AMD EPYC, Intel Xeon).", "r²SCAN relaxation of the stack in the DFT code, 10 runs (367 atoms): 399 to 888 s each on 16 vCPUs (AMD EPYC, Intel Xeon)."]}